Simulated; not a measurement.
{"formula": "La3Mg3Pd2Au", "space_group": "P-62m", "property": "plasma frequency and Fermi velocity", "method": {"name": "r²SCAN", "program": "The DFT code and BoltzTraP2 26.3.1", "known_error": "In our tests on 28 metals, its plasma frequencies missed the measured ones by 13% in the median and were mostly too high, most of all in the magnets Fe and FeSn, at 1.7 and 2.6 times the measured."}, "notes": ["BoltzTraP2 interpolated the bands from 528 irreducible k-points. The sums over the Fermi surface are at 300 K, without spin–orbit coupling. The plasma frequency is Drude's, unscreened. All electrons are taken to have one mean free path λ, which isn't calculated. Correlations that make electrons heavier are left out."], "structure": {"cell": {"a": 7.774, "c": 4.197}, "sites": [["La", "3f", 0.4191, 0, 0], ["Mg", "3g", 0.7632, 0, 0.5], ["Pd", "2d", "1/3", "2/3", 0.5], ["Au", "1a", 0, 0, 0]], "relaxed_in": "r²SCAN", "starting_structure": "a calculated one from the Open Quantum Materials Database"}, "values": {"plasma_frequency_eV": 3.32, "rms_fermi_velocity_1e5_m_per_s": 3.96, "resistivity_times_mean_free_path_1e-16_ohm_m2": 18.9, "lowest_plasma_frequency_eV": 2.75, "highest_plasma_frequency_eV": 4.23, "resistivity_times_mean_free_path_along_best_axis_1e-16_ohm_m2": 12.2, "resistivity_times_mean_free_path_along_worst_axis_1e-16_ohm_m2": 26.2}, "ground_state": {"method": "r²SCAN", "program": "dft", "energy_above_hull_meV_per_atom": 0, "magnetic_order": "none"}, "notes_on_the_results": {"notes": ["The plasma frequency is 2.75 eV in the ab plane and 4.23 along c, with a root mean square of 3.32. On their own k-mesh, these sums have 0.66 states per eV and atom at the Fermi level.", "The resistivity times λ is 26.2 × 10⁻¹⁶ Ω m² in the ab plane and 12.2 along c, with a harmonic mean of 18.9."]}, "run_times": {"this_property": ["r²SCAN single point with band energies (9 atoms, 250 k-points, bands at 42 k-points): 31 s on 4 vCPUs (AMD EPYC).", "r²SCAN single point with band energies, 6 runs (9 atoms, 250 k-points): from 22 s (bands at 108 k-points) to 40 s (bands at 528 k-points) on 16 vCPUs (AMD EPYC), summing to 2.8 min.", "BoltzTraP2, band interpolation and Boltzmann transport, 4 runs (9 atoms, 7 bands): from 5 s (42 irreducible k-points) to 7 s (528 irreducible k-points) on 4 vCPUs (AMD EPYC), summing to 22 s.", "Together these used 49 vCPU-minutes."]}}